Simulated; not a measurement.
{"material": "amorphous SrTiO₃ on monolayer WS₂", "family": "amorphous insulators on monolayer channels", "design": {"channel": "WS2", "host": "Ti", "guest": "Sr", "share": 0.5, "nitrogen": 0}, "what": "one periodic stack of amorphous SrTiO₃ and monolayer WS₂, with two interfaces", "formula": "Sr23Ti23W12H8O73S24", "method": "A stack is periodic, with one perfect trigonal prismatic sheet of 12 formula units between the two faces of a film of the insulator. The film was melted and quenched alone by the learned potential PET-MAD, with every mass set to 25 u, and four hydrogens on each face, which extra anions balance (two H₂O in an oxide). Restraints kept it within 21 Å, the anions apart, and each hydrogen on an anion near its face. That potential, with D3's dispersion, laid the sheet on the film and set the stack's height. Then r²SCAN+rVV10 relaxed its atoms for up to about eight steps at Γ, and r²SCAN at one other k-point lined up the sheet and the film's middle by the potentials at their atoms. The insulator's edges are medians over 6 cells of the glass alone, which PET-MAD quenched and r²SCAN relaxed. They are from PBE0 with 1/ε∞ of exact exchange, in one snapshot of PET-MAD's zero-point and 300 K vibrations. The sheet is cut from the 2H crystal, as r²SCAN+rVV10 relaxes that. Its edges are the free sheet's in HSE06, each moved as spin–orbit coupling moves r²SCAN's. The code is our DFT code, but for the crystal, the spin–orbit shifts and the glass's ε∞, which are VASP's.", "check_against_measurements": {"summary": "This method failed its check, against 20 barriers for holes by photoemission on MoS₂ and WS₂ of one or more layers. A change of insulator was 1.31 eV off (root mean square), where 0.5 was allowed and predicting no change gives 1.28. The values were 1.0 eV off, and the worst, one each of TiO₂ and ZnO, 2.5 eV. Three changes of channel on silica were 0.95 eV off, against 0.57. Six conduction edges by internal photoemission were from 0.4 eV too low to 1.4 eV too high. These figures are from before hydrogen was tethered to the anions in the melt. The channel's gap, which the barrier for electrons subtracts, is unchecked, as are the density, the permittivity and the bonds.", "properties": {}}, "caveats": ["The barriers rest on the dipoles of the film's faces, which the potential and the assumed amount of hydrogen set, and the standard errors leave that out. The potential feels no long-range field, and nothing keeps a film unpolarised. So a stack's barriers are for the film's middle, between faces whose own can differ by 2 eV. An insulator that is grown on a sheet may meet it quite differently, and its screening of the sheet's gap isn't included.", "A stack has a gap if r²SCAN gives it over 0.3 eV at its one k-point. The others are averaged in, and the mean is unsound if they are the majority.", "By our own rule, a cell is partly crystallised if its cations' strongest Bragg peak is over half a perfect crystal's. Glassy ones have 0.15 to 0.4 of it, and some lie between.", "The hybrid's gaps of these glasses can miss those of real films by about 2 eV either way. Silica's is 9.9 eV against a measured 8.9 (Afanas'ev and Stesmans, 2000).", "The quick quench leaves defects in some films, such as molecules of water, or silicon with under four anions."], "this_stack": {"electron_barrier_ev": 2.755, "hole_barrier_ev": 0.902, "r2scan_gap_at_one_k_point_ev": 1.558}, "mean_of_all_stacks": {"electron_barrier_ev": 2.744, "hole_barrier_ev": 0.913, "percent_with_a_gap": 100.0}, "partly_crystallised": false, "strongest_bragg_peak_of_the_cations": 0.261, "closest_pair_across_without_hydrogen": {"atoms": "S–O", "angstrom": 2.72}, "hydrogens_on_no_anion": 0, "oxygens_with_two_or_more_hydrogens": 0, "quench_ps": 14.7, "structure_from_learned_potential": {"lattice_angstrom": [[10.97, 0.0, 0.0], [-5.485, 9.5, 0.0], [0.0, 0.0, 26.112]], "sites_fractional": [["W", 0.1607, 0.6735, 0.0567], ["S", 0.8271, 0.3401, 0.9973], ["S", 0.8252, 0.3403, 0.1154], ["W", 0.3267, 0.0075, 0.0572], ["S", 0.9943, 0.6745, 0.9966], ["S", 0.9946, 0.677, 0.1149], ["W", 0.1619, 0.1744, 0.058], ["S", 0.8254, 0.8413, 0.9973], ["S", 0.8273, 0.8406, 0.1171], ["W", 0.3264, 0.506, 0.0583], ["S", 0.9936, 0.1741, 0.9991], ["S", 0.9935, 0.1739, 0.117], ["W", 0.4933, 0.84, 0.0578], ["S", 0.1612, 0.5064, 0.9974], ["S", 0.1594, 0.508, 0.1177], ["W", 0.4935, 0.3403, 0.0576], ["S", 0.1613, 0.0089, 0.9971], ["S", 0.1602, 0.0069, 0.1173], ["W", 0.6603, 0.6741, 0.0575], ["S", 0.3269, 0.3406, 0.998], ["S", 0.3279, 0.3406, 0.118], ["W", 0.826, 0.0065, 0.0577], ["S", 0.4921, 0.6725, 0.9987], ["S", 0.4944, 0.6741, 0.1177], ["W", 0.6586, 0.1734, 0.0571], ["S", 0.3284, 0.8409, 0.9974], ["S", 0.3257, 0.8401, 0.1171], ["W", 0.8268, 0.508, 0.0564], ["S", 0.4926, 0.1736, 0.9973], ["S", 0.4928, 0.1736, 0.1174], ["W", 0.9937, 0.8427, 0.0564], ["S", 0.6596, 0.5076, 0.9972], ["S", 0.6618, 0.5081, 0.117], ["W", 0.9944, 0.3418, 0.0574], ["S", 0.6597, 0.0074, 0.9982], ["S", 0.6601, 0.0079, 0.1175], ["O", 0.9985, 0.4086, 0.4765], ["O", 0.6543, 0.8419, 0.7942], ["O", 0.3063, 0.0286, 0.8861], ["Sr", 0.4309, 0.2287, 0.4931], ["Ti", 0.2503, 0.0684, 0.7187], ["Sr", 0.1293, 0.1503, 0.6013], ["Sr", 0.5409, 0.0775, 0.2969], ["O", 0.8258, 0.2198, 0.3532], ["Ti", 0.6901, 0.1912, 0.4057], ["Sr", 0.4176, 0.7533, 0.8434], ["O", 0.4096, 0.4481, 0.7414], ["O", 0.0846, 0.2624, 0.3609], ["Ti", 0.7679, 0.7699, 0.7864], ["Ti", 0.9855, 0.7606, 0.3448], ["O", 0.7505, 0.7101, 0.7089], ["Ti", 0.9847, 0.4572, 0.7115], ["O", 0.8506, 0.5753, 0.3255], ["O", 0.3337, 0.9035, 0.4905], ["O", 0.5427, 0.0121, 0.6596], ["O", 0.9791, 0.4704, 0.388], ["Sr", 0.8241, 0.5327, 0.4583], ["O", 0.0161, 0.4217, 0.2907], ["Ti", 0.9767, 0.0886, 0.7287], ["Ti", 0.2276, 0.3662, 0.7064], ["O", 0.2797, 0.9384, 0.6829], ["O", 0.6255, 0.4425, 0.5272], ["O", 0.2469, 0.1518, 0.4129], ["Sr", 0.5671, 0.917, 0.4833], ["O", 0.1773, 0.2013, 0.7505], ["O", 0.0915, 0.2285, 0.2517], ["Sr", 0.457, 0.5427, 0.5752], ["O", 0.1805, 0.3754, 0.4417], ["O", 0.8579, 0.8477, 0.6049], ["Sr", 0.5758, 0.4459, 0.3135], ["O", 0.557, 0.0204, 0.3925], ["O", 0.3521, 0.0662, 0.5775], ["Ti", 0.4879, 0.6314, 0.4263], ["O", 0.8925, 0.6227, 0.5967], ["O", 0.9912, 0.2229, 0.5428], ["Ti", 0.4535, 0.1017, 0.6405], ["Sr", 0.6265, 0.4397, 0.7088], ["Ti", 0.9212, 0.7763, 0.5531], ["O", 0.9533, 0.5794, 0.7462], ["O", 0.5872, 0.6841, 0.3105], ["Sr", 0.7674, 0.0602, 0.8633], ["Ti", 0.2776, 0.3191, 0.3951], ["Ti", 0.4202, 0.6733, 0.3105], ["O", 0.6483, 0.7932, 0.4207], ["O", 0.8074, 0.3113, 0.708], ["O", 0.0943, 0.0198, 0.6788], ["O", 0.0492, 0.5487, 0.6498], ["O", 0.9278, 0.5055, 0.2109], ["Sr", 0.8907, 0.2497, 0.2189], ["O", 0.2763, 0.3221, 0.5307], ["Sr", 0.1922, 0.6659, 0.445], ["Ti", 0.723, 0.8061, 0.6569], ["O", 0.4122, 0.1872, 0.2649], ["Sr", 0.1042, 0.3726, 0.8296], ["O", 0.9488, 0.9058, 0.3491], ["O", 0.1409, 0.6188, 0.8557], ["O", 0.7352, 0.3285, 0.2673], ["O", 0.0302, 0.7524, 0.4104], ["O", 0.1305, 0.8322, 0.3009], ["Sr", 0.1718, 0.0805, 0.2993], ["Ti", 0.1455, 0.372, 0.5155], ["O", 0.4667, 0.4482, 0.4162], ["O", 0.2636, 0.0051, 0.7833], ["Ti", 0.1577, 0.3644, 0.296], ["O", 0.5333, 0.0275, 0.8236], ["Sr", 0.8014, 0.1793, 0.63], ["O", 0.8417, 0.1562, 0.4432], ["O", 0.8617, 0.3287, 0.866], ["O", 0.9062, 0.1504, 0.7782], ["Sr", 0.0034, 0.9501, 0.4442], ["Ti", 0.0473, 0.5769, 0.5767], ["O", 0.6325, 0.5261, 0.625], ["Ti", 0.232, 0.8919, 0.5447], ["Sr", 0.3383, 0.7461, 0.665], ["O", 0.6831, 0.2569, 0.4715], ["O", 0.5951, 0.8485, 0.9067], ["O", 0.4223, 0.6541, 0.4854], ["Sr", 0.0809, 0.9814, 0.845], ["Sr", 0.8798, 0.5571, 0.8357], ["O", 0.3184, 0.3485, 0.3247], ["O", 0.1787, 0.5239, 0.5558], ["O", 0.6673, 0.322, 0.3682], ["O", 0.0325, 0.2392, 0.6786], ["O", 0.8661, 0.393, 0.5622], ["O", 0.048, 0.6901, 0.5197], ["O", 0.8236, 0.744, 0.4978], ["Ti", 0.7056, 0.4455, 0.5866], ["Sr", 0.1596, 0.6685, 0.2462], ["Ti", 0.859, 0.4051, 0.3283], ["Ti", 0.8296, 0.2457, 0.5127], ["O", 0.7192, 0.0293, 0.2578], ["Sr", 0.7462, 0.9353, 0.3433], ["Sr", 0.6651, 0.0613, 0.7443], ["O", 0.8592, 0.7699, 0.8455], ["O", 0.2942, 0.3998, 0.6441], ["O", 0.2114, 0.7683, 0.5948], ["Ti", 0.992, 0.317, 0.4108], ["O", 0.3579, 0.6349, 0.3795], ["O", 0.659, 0.5606, 0.7964], ["O", 0.9453, 0.9193, 0.7625], ["O", 0.7122, 0.0899, 0.5444], ["O", 0.5485, 0.746, 0.635], ["O", 0.1608, 0.4803, 0.737], ["O", 0.4662, 0.2825, 0.8215], ["O", 0.3699, 0.5055, 0.8444], ["O", 0.4172, 0.2056, 0.6907], ["Ti", 0.4669, 0.4482, 0.8066], ["O", 0.2869, 0.5391, 0.2668], ["O", 0.6169, 0.268, 0.6188], ["Ti", 0.4084, 0.0925, 0.832], ["O", 0.7953, 0.9827, 0.6862], ["O", 0.4195, 0.8238, 0.2873], ["Sr", 0.9974, 0.7649, 0.6816], ["O", 0.0903, 0.9456, 0.536], ["O", 0.0263, 0.1542, 0.8806], ["H", 0.8918, 0.5372, 0.1838], ["H", 0.4245, 0.2052, 0.2286], ["H", 0.7997, 0.4073, 0.2421], ["H", 0.6643, 0.945, 0.238], ["H", 0.0563, 0.1738, 0.9157], ["H", 0.8679, 0.3423, 0.9026], ["H", 0.627, 0.7843, 0.9159], ["H", 0.1384, 0.6238, 0.8925]]}, "structure_after_r2scan": {"lattice_angstrom": [[10.97, 0.0, 0.0], [-5.485, 9.5, 0.0], [0.0, 0.0, 26.112]], "sites_fractional": [["W", 0.1112, 0.6681, 0.0507], ["S", 0.7764, 0.3347, 0.9912], ["S", 0.7753, 0.3342, 0.111], ["W", 0.2777, 0.0017, 0.0504], ["S", 0.9441, 0.6683, 0.9903], ["S", 0.9446, 0.6707, 0.1098], ["W", 0.1113, 0.1683, 0.0505], ["S", 0.7777, 0.8356, 0.9907], ["S", 0.7768, 0.8343, 0.111], ["W", 0.2775, 0.5014, 0.0507], ["S", 0.9416, 0.1683, 0.9916], ["S", 0.944, 0.167, 0.1105], ["W", 0.4435, 0.8342, 0.0506], ["S", 0.1102, 0.5008, 0.9907], ["S", 0.1122, 0.5021, 0.111], ["W", 0.444, 0.3347, 0.0506], ["S", 0.1114, 0.0018, 0.9901], ["S", 0.1112, 0.002, 0.1106], ["W", 0.6107, 0.6686, 0.0504], ["S", 0.2777, 0.3351, 0.9902], ["S", 0.2774, 0.3346, 0.1108], ["W", 0.7753, 0.0, 0.0509], ["S", 0.4437, 0.6681, 0.9904], ["S", 0.4441, 0.668, 0.1109], ["W", 0.6092, 0.1675, 0.0511], ["S", 0.2775, 0.8349, 0.9903], ["S", 0.2771, 0.8349, 0.1109], ["W", 0.7769, 0.5021, 0.0508], ["S", 0.444, 0.1682, 0.9904], ["S", 0.4429, 0.1681, 0.1111], ["W", 0.944, 0.8361, 0.0505], ["S", 0.6105, 0.5016, 0.9903], ["S", 0.6102, 0.5017, 0.1108], ["W", 0.9435, 0.3356, 0.0513], ["S", 0.6099, 0.0017, 0.9908], ["S", 0.6093, 0.0006, 0.1112], ["O", 0.0073, 0.4099, 0.4771], ["O", 0.6707, 0.842, 0.7984], ["O", 0.3157, 0.0145, 0.8902], ["Sr", 0.441, 0.2216, 0.4958], ["Ti", 0.262, 0.0628, 0.7211], ["Sr", 0.1457, 0.1512, 0.6033], ["Sr", 0.5462, 0.0774, 0.297], ["O", 0.8423, 0.2295, 0.3549], ["Ti", 0.7042, 0.1951, 0.4072], ["Sr", 0.438, 0.7563, 0.847], ["O", 0.4183, 0.4395, 0.7479], ["O", 0.0994, 0.2676, 0.3625], ["Ti", 0.7816, 0.7672, 0.7888], ["Ti", 0.9978, 0.7674, 0.3477], ["O", 0.7592, 0.7073, 0.7117], ["Ti", 0.9998, 0.4582, 0.7137], ["O", 0.8688, 0.5847, 0.3243], ["O", 0.3462, 0.9112, 0.4918], ["O", 0.5547, 0.0109, 0.6631], ["O", 0.0007, 0.4815, 0.3881], ["Sr", 0.8351, 0.5314, 0.4612], ["O", 0.0292, 0.427, 0.2916], ["Ti", 0.9903, 0.085, 0.7307], ["Ti", 0.2404, 0.3613, 0.7088], ["O", 0.2887, 0.9322, 0.686], ["O", 0.6367, 0.4375, 0.5289], ["O", 0.2612, 0.1585, 0.4131], ["Sr", 0.5798, 0.9248, 0.4838], ["O", 0.1878, 0.1959, 0.753], ["O", 0.1021, 0.2308, 0.2536], ["Sr", 0.4724, 0.5423, 0.5763], ["O", 0.1955, 0.3853, 0.4428], ["O", 0.8663, 0.8426, 0.6076], ["Sr", 0.5905, 0.4534, 0.3173], ["O", 0.5713, 0.0263, 0.3906], ["O", 0.3598, 0.0633, 0.5811], ["Ti", 0.5016, 0.6414, 0.4258], ["O", 0.9054, 0.6198, 0.5971], ["O", 0.0053, 0.22, 0.5422], ["Ti", 0.4657, 0.1003, 0.6431], ["Sr", 0.6316, 0.439, 0.7102], ["Ti", 0.9322, 0.7756, 0.5552], ["O", 0.9712, 0.5821, 0.7483], ["O", 0.6021, 0.6917, 0.3097], ["Sr", 0.7915, 0.0643, 0.8648], ["Ti", 0.293, 0.3277, 0.3967], ["Ti", 0.4338, 0.678, 0.3095], ["O", 0.6634, 0.8026, 0.4214], ["O", 0.8232, 0.3105, 0.7113], ["O", 0.1056, 0.017, 0.681], ["O", 0.0614, 0.5484, 0.6517], ["O", 0.9489, 0.5091, 0.2062], ["Sr", 0.904, 0.2586, 0.2216], ["O", 0.2905, 0.3231, 0.5315], ["Sr", 0.205, 0.6712, 0.4457], ["Ti", 0.7333, 0.805, 0.6597], ["O", 0.4226, 0.1936, 0.2693], ["Sr", 0.1255, 0.3746, 0.8305], ["O", 0.9598, 0.9117, 0.3522], ["O", 0.1602, 0.62, 0.8563], ["O", 0.7467, 0.3335, 0.2693], ["O", 0.0376, 0.7554, 0.4134], ["O", 0.1475, 0.8428, 0.306], ["Sr", 0.1846, 0.0886, 0.3068], ["Ti", 0.1597, 0.3725, 0.5164], ["O", 0.4827, 0.4595, 0.4161], ["O", 0.2833, 0.0076, 0.7868], ["Ti", 0.1704, 0.369, 0.2973], ["O", 0.5514, 0.0291, 0.8284], ["Sr", 0.8133, 0.1776, 0.6325], ["O", 0.8542, 0.158, 0.4439], ["O", 0.8862, 0.3299, 0.8671], ["O", 0.9201, 0.1476, 0.7805], ["Sr", 0.0094, 0.9526, 0.4475], ["Ti", 0.0617, 0.5778, 0.5787], ["O", 0.6472, 0.525, 0.6261], ["Ti", 0.2413, 0.8905, 0.5464], ["Sr", 0.35, 0.746, 0.6675], ["O", 0.6902, 0.2475, 0.474], ["O", 0.6258, 0.8442, 0.9099], ["O", 0.434, 0.6625, 0.4848], ["Sr", 0.0952, 0.9776, 0.8459], ["Sr", 0.8948, 0.5554, 0.8363], ["O", 0.3337, 0.3595, 0.3264], ["O", 0.1899, 0.5198, 0.5581], ["O", 0.692, 0.3389, 0.3732], ["O", 0.0484, 0.2363, 0.6805], ["O", 0.8785, 0.39, 0.5637], ["O", 0.0635, 0.6925, 0.5215], ["O", 0.8351, 0.7427, 0.4997], ["Ti", 0.7184, 0.4418, 0.5882], ["Sr", 0.166, 0.6712, 0.253], ["Ti", 0.8746, 0.4136, 0.3313], ["Ti", 0.8429, 0.2433, 0.5147], ["O", 0.7292, 0.0361, 0.2575], ["Sr", 0.7592, 0.943, 0.344], ["Sr", 0.6786, 0.0614, 0.7473], ["O", 0.8709, 0.7682, 0.8488], ["O", 0.3139, 0.3949, 0.6473], ["O", 0.2248, 0.7663, 0.5963], ["Ti", 0.0057, 0.3231, 0.4121], ["O", 0.3727, 0.6454, 0.3786], ["O", 0.6729, 0.5566, 0.7991], ["O", 0.9593, 0.9145, 0.7648], ["O", 0.7262, 0.0874, 0.5469], ["O", 0.5575, 0.7414, 0.6383], ["O", 0.1746, 0.4779, 0.7387], ["O", 0.4784, 0.2799, 0.8312], ["O", 0.3909, 0.5094, 0.8503], ["O", 0.4283, 0.2015, 0.6933], ["Ti", 0.4823, 0.4454, 0.8125], ["O", 0.2977, 0.5426, 0.2668], ["O", 0.6285, 0.2655, 0.6213], ["Ti", 0.4226, 0.0889, 0.8371], ["O", 0.8072, 0.9816, 0.6887], ["O", 0.43, 0.8266, 0.2852], ["Sr", 0.0067, 0.7625, 0.683], ["O", 0.1006, 0.9462, 0.5383], ["O", 0.0511, 0.1566, 0.8827], ["H", 0.9102, 0.5467, 0.1823], ["H", 0.4287, 0.2207, 0.2339], ["H", 0.8016, 0.4092, 0.2438], ["H", 0.673, 0.9484, 0.2397], ["H", 0.1016, 0.1831, 0.9146], ["H", 0.9009, 0.3525, 0.9031], ["H", 0.6645, 0.784, 0.9017], ["H", 0.1582, 0.6309, 0.8929]]}, "definitions": "The barrier for holes is the channel's valence edge less the insulator's, and that for electrons is the insulator's conduction edge less the channel's. By our own rule, the glass's valence edge passes over one filled level for every 20 anions, which in oxides usually puts it 0.2 to 0.7 eV under the highest, and with nitrogen can put it further. Its conduction edge passes over up to as many empty levels that are spread over fewer than ten atoms.", "run_times": ["r²SCAN and HSE06 on the channel in our DFT code, 2 runs (3 to 12 atoms): 22 to 28 s each on 16 vCPUs (AMD EPYC, Intel Xeon).", "melt, quench and vibrations of the glass with PET-MAD, 6 runs (105 atoms): 3,037 to 3,179 s each on 4 vCPUs (AMD EPYC).", "r²SCAN relaxation of the glass in our DFT code, 6 runs (105 atoms): 158 to 1,038 s each on 16 vCPUs (AMD EPYC, Intel Xeon).", "levels of the glass in our DFT code, once with HSE06 and twice with dielectric-dependent PBE0, 6 runs (105 atoms): 430 to 1,844 s each on 16 vCPUs (AMD EPYC, Intel Xeon).", "melt and quench of the film with PET-MAD, 16 runs (127 atoms): 1,414 to 2,764 s each on 4 vCPUs (AMD EPYC, Intel Xeon).", "relaxation of the sheet on the film with PET-MAD and D3, 16 runs (163 atoms): 468 to 763 s each on 4 vCPUs (AMD EPYC).", "r²SCAN+rVV10 relaxation of the stack in our DFT code, 16 runs (163 atoms): 71 to 188 s each on 16 vCPUs (AMD EPYC, Intel Xeon)."]}